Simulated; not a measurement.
{"formula": "Zr2MoB6", "space_group": "P6/mmm", "property": "magnetic ground state among collinear orders", "method": {"name": "r²SCAN", "program": "dft", "known_error": "On metals with no moment on V to Ni or in an f shell in our tests, it told rightly whether a magnet has a net moment or is an antiferromagnet in 4 of 7, gave moments to 7 of 18 that have no magnetic order, and made weak magnets' moments several times too large. Its competing phases and elements may have used any of our builds. Put on one zero, their energies agreed within 0.13 meV per atom in nine of ten, but about one magnetic run in fifty ended in another state."}, "notes": ["The moments are spins alone, and a site's is that within a sphere whose radius is about 0.4 of its atom's shortest bond.", "r²SCAN can give a metal moments that are too large, or that the real one lacks, and can choose the wrong order."], "caution": "Some of these results are doubtful; see the notes after them.", "values": {"magnetic_order": "ferromagnetic", "kind_of_order_is_decided_in_this_method": false, "net_moment_μB_per_formula_unit": 0.61, "magnetisation_T": 0.08, "site_moments_μB": {"Mo": 0.44}, "spin_polarisation_at_fermi_level_percent": -4, "list_of_orders": [{"order": "parallel spins", "energy_meV_per_magnetic_atom": 0}, {"order": "spins opposed in none of the Mo–Mo pairs at 3.50 Å and 2/3 at 5.38 Å", "energy_meV_per_magnetic_atom": 2.3}, {"order": "spins opposed in half of the Mo–Mo pairs at 3.50 Å and none at 5.38 Å (0.2 μB on Mo)", "energy_meV_per_magnetic_atom": 37}, {"order": "no moments", "energy_meV_per_magnetic_atom": 37}]}, "structure": {"cell": {"a": 5.384, "c": 3.494}, "sites": [["Zr", "2c", "1/3", "2/3", 0], ["Mo", "1a", 0, 0, 0], ["B", "6k", 0.3287, 0, 0.5]], "relaxed_in": "r²SCAN", "starting_structure": "a calculated one from the Alexandria database"}, "ground_state": {"method": "r²SCAN", "program": "dft", "energy_above_hull_meV_per_atom": 69}, "notes_on_the_results": {"notes": ["By their coarse meshes of k-points, the list's energies can be several meV off.", "The polarisation is averaged over about 0.1 eV, and is negative since it favours the minority spin.", "The magnetic order is undecided, since the lowest states are too close to rank with confidence. One of them has opposed spins and no net moment, and the values are for another.", "This is the lowest state found from six collinear starts. The list's distances and energies, per Mo, are from rougher runs with fewer k-points, on the structure relaxed from parallel spins. With the two compared states relaxed and with the full k-points, the best other state lies 4.0 meV per Mo higher."]}}